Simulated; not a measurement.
{"property": "XPS core-level shifts at a defect", "host": "α-quartz SiO₂", "formula": "SiO2", "space_group": "P3_221", "defect": "a vacancy of O", "symbol": "v_O(0)", "charge": 0, "series": ["Core-level shifts of the host's atoms around native defects in α-quartz SiO₂"], "method": "Every value is calculated by DFT, and not measured, in the plane-wave PAW program VASP 6.6.1. The cell has 144 sites, on a lattice from r²SCAN in our DFT code, with one mean-value k-point, a cutoff of 410 eV and the PAW files O and Si_GW. The start is the lowest state of this charge in an earlier search of many sites, shapes and spins, in r²SCAN and HSE06. Its relaxation is in the meta-GGA r²SCAN, as a closed shell. That state's bonds, charges and core levels are used to choose at most three atoms, within 5.5 Å of the defect. On that structure, r²SCAN, the screened hybrid HSE06 and the GGA PBEsol give each one's binding energy as the difference of two total energies (ΔSCF), without and with a whole core hole. Its electron leaves the cell, the valence electrons relax, and the atoms and the other core electrons are held. The hole has no spin, and there is no spin–orbit coupling. Such an energy holds a constant of the PAW file, so only its shift is given, from a reference in the same supercell. Our own code aligns each cell with the perfect one by its far atoms' core levels, and takes out the potential of a charged defect's images, as Kumagai and Oba's point charges (Phys. Rev. B 89, 195205) in the crystal's calculated static permittivity. Bader charges are from critic2, with the smooth valence density summed in the whole density's basins, so they can differ from all-electron ones. The warm-ups start from neutral atoms' density, which in a charged cell draws a harmless warning from VASP's mixer (BRMIX).", "definitions": "A positive shift is to a higher binding energy. It's that between two peaks of one sample, with one Fermi level, in the limit of few defects. A defect that moves the Fermi level also moves all the peaks together, which isn't counted. A charged defect's own potential is counted, with no screening by free carriers or by a nearby defect of the other sign. The initial-state part is from the Kohn–Sham core level in the ground state, and the screening part is the rest, which is negative where the electrons screen the hole better than at the reference. The final state is the one that an SCF with a closed shell reached, and there are no satellites, widths or intensities. Few atoms lie beside a dilute defect, so a shift doesn't show that its peak could be seen. A small v is a vacancy.", "lab_check": "This method missed its lab check, whose mark was a mean miss of 25%. On 36 shifts of a host's atom with one or two known bonds changed, r²SCAN's mean miss was 0.63 eV, or 56% of the measured shifts' mean size (59% in HSE06 and 52% in PBEsol). Of the 34 that were measured at 0.3 eV or more, it gave 33 the right sign and 1 almost no shift, but it gave the smaller shift of Si–H in silicon the wrong sign. All are lines of O, C, Si, Ge or As, so no metal's line was checked, and none was measured at a lone defect in a bulk crystal. They are of the same bond at a surface, at an interface or in a film, where its strain, screening and charge differ. Our shift was too large in 13 of the 14 where our defect was charged (mostly O–H), and too small in 15 of the 22 where it was neutral. On 6 shifts between two forms of a guest, mostly in heavily doped or implanted samples, r²SCAN's mean miss was 2.55 eV (89%), with every sign right. Most of that miss is from two shifts in SiO₂ between forms of opposite charge, which it made about 2.5 times too large.", "known_error": "In our tests in r²SCAN, a cell about twice as large moved 35 shifts at 16 charged defects by a mean 0.02 eV (1.5% of their mean size) and at most 0.08, and 12 shifts at 6 neutral ones by a mean 0.04 eV (6%) and at most 0.15, at a deep defect in silicon. A cutoff of 600 eV with harder PAW files for the light elements moved 20 shifts by a mean 0.01 eV (0.7%). Like atoms' core levels in the perfect cells differ by up to 0.04 eV, and mostly by under 0.01, so a shift of under 0.1 eV means little. Searching 61 defects again, with three times the random moves, found a lower state at 7 of their 183 stable charges (4%).", "notes": ["Any electrons in the empty site are counted in its neighbours' Bader charges, and can be shared out unevenly among like atoms, so only their sum is reliable.", "In our tests on a few gas molecules, the frozen core of this PAW file for Si made Si 2p shifts about 10% larger than all-electron ΔSCF's in PySCF with bonds to F or Cl, and about 20% with bonds to O.", "In the lab check, r²SCAN gave this defect's Si with 3 O at 1.62 to 1.64 Å and 1 Si at 2.41 Å a 2p shift of -0.63 eV from the host's mean line. That is 44% off the -1.13 eV that was measured for the same bonds at a surface, at an interface or in a film (the median of Oh 2001, Phys. Rev. B 63, 205310; Dreiner 2005; de la Peña 2012, arXiv 1211.4724; Keister 1999, J. Vac. Sci. Technol. A 17, 1250)."], "lines": [{"line": "Si 2p", "atom": "Si2", "which": "the Si whose bonds the defect changes most, or one of several such, which is on or near a site of its own, 1.4 Å from the nearest part of the defect", "neighbours_in_r²SCAN": "3 O at 1.63 to 1.64 Å and 1 Si at 2.41 Å", "Bader_charge_in_r²SCAN_e": 2.43, "against": "the line of Si in the perfect crystal", "shift_eV": {"r²SCAN": -0.65, "HSE06": -0.6, "PBEsol": -0.56}, "agreement_between_methods": "The three methods agree on the sign. They span 0.09 eV, or 15% of their mean size.", "parts_in_r²SCAN_eV": {"initial_state": -0.15, "screening": -0.5}, "alignment_and_images_included_in_r²SCAN_eV": -0.03, "reference_sites_in_r²SCAN": [{"neighbours": "4 O at 1.61 to 1.62 Å", "Bader_charge_e": 3.23}]}, {"line": "O 1s", "atom": "O11", "which": "of the O at and around the defect, the one with the largest initial-state shift, which is on or near a site of its own, 3.5 Å from the nearest part of the defect", "neighbours_in_r²SCAN": "2 Si at 1.61 Å", "Bader_charge_in_r²SCAN_e": -1.61, "against": "the line of O in the perfect crystal", "shift_eV": {"r²SCAN": -0.1, "HSE06": -0.09, "PBEsol": -0.09}, "agreement_between_methods": "The three methods agree that it's within 0.1 eV of zero. They span 0.01 eV.", "parts_in_r²SCAN_eV": {"initial_state": -0.1, "screening": 0.0}, "alignment_and_images_included_in_r²SCAN_eV": -0.03, "reference_sites_in_r²SCAN": [{"neighbours": "2 Si at 1.61 to 1.62 Å", "Bader_charge_e": -1.62}]}], "structure_in_r²SCAN": {"shape": "A 2-fold site of O is empty. Of the host's other atoms, these have drawn together: Si–Si from 3.06 to 2.41 Å.", "largest_force_eV_per_Å": 0.03, "triplet_above_the_closed_shell_at_this_structure_and_k_point_eV": 5.95, "nearest_and_most_shifted_atoms": {"columns": "atom, x, y and z (Å from the defect's middle), Bader charge (e), and initial-state shift (eV; O 1s and Si 2p) from its own site in the perfect crystal, or for one of the defect's own atoms from its reference", "rows": ["Si1 -0.663 -0.368 0.969 +2.46 -0.14", "Si2 0.457 1.223 -0.461 +2.43 -0.15", "O3 -1.530 -1.493 0.190 -1.63 -0.01", "O4 0.199 -1.121 2.139 -1.62 +0.06", "O5 1.886 0.944 -1.213 -1.62 +0.04", "O6 -0.538 1.720 -1.657 -1.62 -0.03", "O7 -1.744 0.594 1.724 -1.61 -0.06", "O8 0.631 2.475 0.569 -1.62 -0.04", "O9 -0.005 -1.253 -3.087 -1.62 +0.05", "Si10 -1.850 -2.784 -0.718 +3.24 -0.01", "O11 -3.016 1.085 -1.290 -1.61 -0.10", "Si12 -1.960 1.589 -2.399 +3.23 -0.02", "O13 3.045 -1.773 0.533 -1.62 +0.07", "O14 1.961 -2.391 -1.797 -1.62 +0.06", "O15 3.042 0.524 1.814 -1.62 +0.04", "O16 -0.485 -3.266 -1.430 -1.61 -0.10", "Si17 0.551 -2.521 2.879 +3.23 +0.11", "Si18 2.867 1.545 -2.367 +3.23 +0.09", "O19 -2.989 -2.313 3.602 -1.62 -0.06"]}, "primitive_cell_Å": ["4.9192 0.0000 0.0000", "-2.4596 4.2602 0.0000", "0.0000 0.0000 5.4160"], "supercell_matrix": [[-2, 1, 0], [-2, -3, 0], [2, 1, 2]], "nearest_image_Å": 13}, "run_times": ["r²SCAN relaxation in VASP, with core levels, a triplet's single point and Bader charges (143 atoms): 1,238 s on 16 vCPUs (Intel Xeon).", "r²SCAN relaxation of the perfect cell in VASP, with core levels and Bader charges (144 atoms): 271 s on 16 vCPUs (Intel Xeon).", "r²SCAN single point in VASP, and its Bader charges in critic2, 2 runs (143 to 144 atoms): 191 to 229 s each on 16 vCPUs (AMD EPYC).", "r²SCAN single points without a core hole and with each, in VASP, from a semilocal warm-up, 3 runs (143 to 144 atoms): 248 to 513 s each on 16 vCPUs (AMD EPYC, Intel Xeon).", "HSE06 single point without a core hole, in VASP, from a semilocal warm-up, 2 runs (143 to 144 atoms): 608 to 873 s each on 16 vCPUs (AMD EPYC).", "HSE06 single point with a core hole, in VASP, from a semilocal warm-up, 4 runs (143 to 144 atoms): 683 to 1,044 s each on 16 vCPUs (AMD EPYC).", "PBEsol single points without a core hole and with each, in VASP, from a semilocal warm-up, 3 runs (143 to 144 atoms): 152 to 215 s each on 16 vCPUs (AMD EPYC).", "PBEsol single point without a core hole, in VASP, from a semilocal warm-up (144 atoms): 74 s on 16 vCPUs (Intel Xeon)."]}